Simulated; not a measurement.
{"series": "Ions by the loss of CO from Ir(CO)2X, in the gas", "what_changes": "the ligand X", "about": "These values are gathered from the members' own records, and the series may have further members that aren't given here. A pair of members is compared in the methods that have both. The methods disagree on it if two put it in opposite orders, each by more than any stated margin, and it's otherwise too close to tell if one is within that margin. Signs are counted likewise. A percentage is null where the mean size is within the margin. Agreement between methods doesn't show that they're right.", "quantities": [{"quantity": "the threshold at 0 K of dissociative ionisation, in eV", "methods_and_checks": ["A threshold is the least energy that an electron has to bring for the parts at rest, with no barrier or resonance calculated, and a negative one means that the step gives out energy. Single points in PySCF, in a triple-zeta basis with diffuse functions (quadruple zeta for CCSD(T)), on ωB97X-D3(BJ) structures, with a shared spin–orbit shift and, unless the value is vertical, zero-point energy. A member may never have been made. Each ion has the lowest form that any start reached. Other isomers weren't searched for, and may lie lower. The check that follows covers only the members that are marked as within it. On 16 measured thresholds of dissociative ionisation (of halomethanes, three hydrides and three carbonyls), ωB97M-V is off by a mean of 0.25 eV (2.1%), which passes the limit of 3% that was set beforehand, as do its trends."], "members": [{"member": "e⁻ + IrCp(CO)2 → IrCp(CO)⁺ + CO + 2 e⁻ (X = Cp)", "note": "ωB97M-V lies 0.35 eV outside the other functionals' range for this value, so the main value is unsure. In smaller compounds of transition metals where it did so, CCSD(T) usually lay towards the others.", "ωB97M-V": 9.69, "PBE0-D3(BJ)": 10.04, "r²SCAN-D4": 10.2, "B2GP-PLYP-D3(BJ)": 10.13}, {"member": "e⁻ + Ir(MeCp)(CO)2 → Ir(MeCp)(CO)⁺ + CO + 2 e⁻ (X = MeCp, methylcyclopentadienyl)", "note": "ωB97M-V lies 0.33 eV outside the other functionals' range for this value, so the main value is unsure. In smaller compounds of transition metals where it did so, CCSD(T) usually lay towards the others.", "ωB97M-V": 9.49, "PBE0-D3(BJ)": 9.82, "r²SCAN-D4": 9.96, "B2GP-PLYP-D3(BJ)": 9.91}, {"member": "e⁻ + Ir(EtCp)(CO)2 → Ir(EtCp)(CO)⁺ + CO + 2 e⁻ (X = EtCp, ethylcyclopentadienyl)", "note": "ωB97M-V lies 0.32 eV outside the other functionals' range for this value, so the main value is unsure. In smaller compounds of transition metals where it did so, CCSD(T) usually lay towards the others.", "ωB97M-V": 9.46, "PBE0-D3(BJ)": 9.78, "r²SCAN-D4": 9.92, "B2GP-PLYP-D3(BJ)": 9.87}, {"member": "e⁻ + Ir(C5Me5)(CO)2 → Ir(C5Me5)(CO)⁺ + CO + 2 e⁻ (X = C5Me5, pentamethylcyclopentadienyl)", "ωB97M-V": 8.88, "PBE0-D3(BJ)": 9.14, "r²SCAN-D4": 9.23, "B2GP-PLYP-D3(BJ)": 9.23}, {"member": "e⁻ + Ir(allyl)(CO)2 → Ir(allyl)(CO)⁺ + CO + 2 e⁻ (X = allyl, allyl)", "ωB97M-V": 9.72, "PBE0-D3(BJ)": 10.13, "r²SCAN-D4": 10.34, "B2GP-PLYP-D3(BJ)": 10.27, "CCSD(T)": 10.0}, {"member": "e⁻ + IrH(CO)2 → IrH(CO)⁺ + CO + 2 e⁻ (X = H)", "ωB97M-V": 10.07, "PBE0-D3(BJ)": 10.52, "r²SCAN-D4": 10.75, "B2GP-PLYP-D3(BJ)": 10.61, "CCSD(T)": 10.35}, {"member": "e⁻ + IrMe(CO)2 → IrMe(CO)⁺ + CO + 2 e⁻ (X = Me)", "ωB97M-V": 9.75, "PBE0-D3(BJ)": 10.12, "r²SCAN-D4": 10.32, "B2GP-PLYP-D3(BJ)": 10.2, "CCSD(T)": 9.98}, {"member": "e⁻ + Ir(SiH3)(CO)2 → Ir(SiH3)(CO)⁺ (rearranged) + CO + 2 e⁻ (X = SiH3, silyl)", "note": "Ir(SiH3)(CO)⁺ has 1 new Ir–H contact at a bonding distance (1.74 Å). So this value isn't comparable with an intact ion's. ωB97M-V is 0.37 eV from CCSD(T) for this value, so the main value is unsure.", "ωB97M-V": 9.3, "PBE0-D3(BJ)": 9.8, "r²SCAN-D4": 10.02, "B2GP-PLYP-D3(BJ)": 9.92, "CCSD(T)": 9.67}, {"member": "e⁻ + IrF(CO)2 → IrF(CO)⁺ + CO + 2 e⁻ (X = F)", "note": "ωB97M-V is 0.43 eV from CCSD(T) for this value, so the main value is unsure. The spin–orbit shift, which is only rough for a transition metal's ions, is 0.34 eV for this value.", "ωB97M-V": 11.87, "PBE0-D3(BJ)": 12.42, "r²SCAN-D4": 12.61, "B2GP-PLYP-D3(BJ)": 12.61, "CCSD(T)": 12.3}, {"member": "e⁻ + IrCl(CO)2 → IrCl(CO)⁺ + CO + 2 e⁻ (X = Cl)", "ωB97M-V": 11.46, "PBE0-D3(BJ)": 11.89, "r²SCAN-D4": 12.07, "B2GP-PLYP-D3(BJ)": 12.04, "CCSD(T)": 11.76}, {"member": "e⁻ + IrBr(CO)2 → IrBr(CO)⁺ + CO + 2 e⁻ (X = Br)", "ωB97M-V": 11.28, "PBE0-D3(BJ)": 11.68, "r²SCAN-D4": 11.84, "B2GP-PLYP-D3(BJ)": 11.8, "CCSD(T)": 11.53}, {"member": "e⁻ + IrI(CO)2 → IrI(CO)⁺ + CO + 2 e⁻ (X = I)", "ωB97M-V": 10.96, "PBE0-D3(BJ)": 11.3, "r²SCAN-D4": 11.43, "B2GP-PLYP-D3(BJ)": 11.36, "CCSD(T)": 11.1}, {"member": "e⁻ + Ir(acac)(CO)2 → Ir(acac)(CO)⁺ + CO + 2 e⁻ (X = acac, acetylacetonato)", "note": "ωB97M-V lies 0.38 eV outside the other functionals' range for this value, so the main value is unsure. In smaller compounds of transition metals where it did so, CCSD(T) usually lay towards the others.", "ωB97M-V": 10.15, "PBE0-D3(BJ)": 10.53, "r²SCAN-D4": 10.71, "B2GP-PLYP-D3(BJ)": 10.81}, {"member": "e⁻ + Ir(hfac)(CO)2 → Ir(hfac)(CO)⁺ + CO + 2 e⁻ (X = hfac, hexafluoroacetylacetonato)", "note": "ωB97M-V lies 0.40 eV outside the other functionals' range for this value, so the main value is unsure. In smaller compounds of transition metals where it did so, CCSD(T) usually lay towards the others.", "ωB97M-V": 11.04, "PBE0-D3(BJ)": 11.44, "r²SCAN-D4": 11.63, "B2GP-PLYP-D3(BJ)": 11.73}, {"member": "e⁻ + Ir(thd)(CO)2 → Ir(thd)(CO)⁺ + CO + 2 e⁻ (X = thd, 2,2,6,6-tetramethyl-3,5-heptanedionato)", "note": "ωB97M-V lies 0.35 eV outside the other functionals' range for this value, so the main value is unsure. In smaller compounds of transition metals where it did so, CCSD(T) usually lay towards the others. The spin–orbit shift, which is only rough for a transition metal's ions, is 0.30 eV for this value.", "ωB97M-V": 10.01, "PBE0-D3(BJ)": 10.36, "r²SCAN-D4": 10.52, "B2GP-PLYP-D3(BJ)": 10.65}, {"member": "e⁻ + Ir(Me-amd)(CO)2 → Ir(Me-amd)(CO)⁺ + CO + 2 e⁻ (X = Me-amd, N,N'-dimethylacetamidinato)", "ωB97M-V": 9.41, "PBE0-D3(BJ)": 9.71, "r²SCAN-D4": 9.79, "B2GP-PLYP-D3(BJ)": 9.85}, {"member": "e⁻ + Ir(iPr-amd)(CO)2 → Ir(iPr-amd)(CO)⁺ + CO + 2 e⁻ (X = iPr-amd, N,N'-diisopropylacetamidinato)", "ωB97M-V": 9.28, "PBE0-D3(BJ)": 9.55, "r²SCAN-D4": 9.62, "B2GP-PLYP-D3(BJ)": 9.7}], "agreement": {"margin": 0.05, "all methods": {"on_each_member's_sign": {"agree": 17, "disagree": 0}, "on_each_pair's_order": {"agree": 126, "disagree": 3, "too_close_to_tell": 7}}, "PBE0-D3(BJ) against ωB97M-V": {"on_each_member's_sign": {"agree": 17, "disagree": 0}, "on_each_pair's_order": {"agree": 127, "disagree": 1, "too_close_to_tell": 8}, "mean_difference": 0.377, "mean_absolute_difference_as_percent_of_the_mean_size": 3.7, "mean_absolute_difference_in_changes_between_members_as_percent_of_their_mean_size": 8.8}, "r²SCAN-D4 against ωB97M-V": {"on_each_member's_sign": {"agree": 17, "disagree": 0}, "on_each_pair's_order": {"agree": 127, "disagree": 3, "too_close_to_tell": 6}, "mean_difference": 0.538, "mean_absolute_difference_as_percent_of_the_mean_size": 5.3, "mean_absolute_difference_in_changes_between_members_as_percent_of_their_mean_size": 13.9}, "B2GP-PLYP-D3(BJ) against ωB97M-V": {"on_each_member's_sign": {"agree": 17, "disagree": 0}, "on_each_pair's_order": {"agree": 127, "disagree": 1, "too_close_to_tell": 8}, "mean_difference": 0.522, "mean_absolute_difference_as_percent_of_the_mean_size": 5.2, "mean_absolute_difference_in_changes_between_members_as_percent_of_their_mean_size": 13.6}, "CCSD(T) against ωB97M-V": {"on_each_member's_sign": {"agree": 8, "disagree": 0}, "on_each_pair's_order": {"agree": 27, "disagree": 0, "too_close_to_tell": 1}, "mean_difference": 0.285, "mean_absolute_difference_as_percent_of_the_mean_size": 2.7, "mean_absolute_difference_in_changes_between_members_as_percent_of_their_mean_size": 9.0}}}, {"quantity": "the threshold at 0 K of dissociative attachment, with the electron on what remains, in eV", "methods_and_checks": ["A threshold is the least energy that an electron has to bring for the parts at rest, with no barrier or resonance calculated, and a negative one means that the step gives out energy. Single points in PySCF, in a triple-zeta basis with diffuse functions (quadruple zeta for CCSD(T)), on ωB97X-D3(BJ) structures, with a shared spin–orbit shift and, unless the value is vertical, zero-point energy. A member may never have been made. Each ion has the lowest form that any start reached. Other isomers weren't searched for, and may lie lower. Thresholds of attachment aren't checked against measurements."], "members": [{"member": "e⁻ + IrCp(CO)2 → IrCp(CO)⁻ + CO (X = Cp)", "ωB97M-V": 1.28, "PBE0-D3(BJ)": 1.54, "r²SCAN-D4": 1.51, "B2GP-PLYP-D3(BJ)": 1.42}, {"member": "e⁻ + Ir(MeCp)(CO)2 → Ir(MeCp)(CO)⁻ + CO (X = MeCp, methylcyclopentadienyl)", "ωB97M-V": 1.32, "PBE0-D3(BJ)": 1.57, "r²SCAN-D4": 1.54, "B2GP-PLYP-D3(BJ)": 1.45}, {"member": "e⁻ + Ir(EtCp)(CO)2 → Ir(EtCp)(CO)⁻ + CO (X = EtCp, ethylcyclopentadienyl)", "ωB97M-V": 1.29, "PBE0-D3(BJ)": 1.55, "r²SCAN-D4": 1.51, "B2GP-PLYP-D3(BJ)": 1.43}, {"member": "e⁻ + Ir(C5Me5)(CO)2 → Ir(C5Me5)(CO)⁻ + CO (X = C5Me5, pentamethylcyclopentadienyl)", "ωB97M-V": 1.48, "PBE0-D3(BJ)": 1.74, "r²SCAN-D4": 1.68, "B2GP-PLYP-D3(BJ)": 1.63}, {"member": "e⁻ + Ir(allyl)(CO)2 → Ir(allyl)(CO)⁻ + CO (X = allyl, allyl)", "ωB97M-V": 1.29, "PBE0-D3(BJ)": 1.46, "r²SCAN-D4": 1.45, "B2GP-PLYP-D3(BJ)": 1.36, "CCSD(T)": 1.18}, {"member": "e⁻ + IrH(CO)2 → IrH(CO)⁻ + CO (X = H)", "note": "The spin–orbit shift, which is only rough for a transition metal's ions, is 0.32 eV for this value.", "ωB97M-V": -0.1, "PBE0-D3(BJ)": 0.26, "r²SCAN-D4": 0.36, "B2GP-PLYP-D3(BJ)": 0.1, "CCSD(T)": -0.06}, {"member": "e⁻ + IrMe(CO)2 → IrMe(CO)⁻ + CO (X = Me)", "ωB97M-V": -0.27, "PBE0-D3(BJ)": 0.1, "r²SCAN-D4": 0.21, "B2GP-PLYP-D3(BJ)": -0.08, "CCSD(T)": -0.28}, {"member": "e⁻ + Ir(SiH3)(CO)2 → Ir(SiH3)(CO)⁻ + CO (X = SiH3, silyl)", "note": "The spin–orbit shift, which is only rough for a transition metal's ions, is 0.31 eV for this value.", "ωB97M-V": -0.24, "PBE0-D3(BJ)": 0.13, "r²SCAN-D4": 0.28, "B2GP-PLYP-D3(BJ)": 0.16, "CCSD(T)": -0.1}, {"member": "e⁻ + IrF(CO)2 → IrF(CO)⁻ + CO (X = F)", "ωB97M-V": -0.69, "PBE0-D3(BJ)": -0.29, "r²SCAN-D4": -0.16, "B2GP-PLYP-D3(BJ)": -0.47, "CCSD(T)": -0.64}, {"member": "e⁻ + IrCl(CO)2 → IrCl(CO)⁻ + CO (X = Cl)", "ωB97M-V": -0.9, "PBE0-D3(BJ)": -0.48, "r²SCAN-D4": -0.34, "B2GP-PLYP-D3(BJ)": -0.65, "CCSD(T)": -0.82}, {"member": "e⁻ + IrBr(CO)2 → IrBr(CO)⁻ + CO (X = Br)", "ωB97M-V": -0.95, "PBE0-D3(BJ)": -0.52, "r²SCAN-D4": -0.38, "B2GP-PLYP-D3(BJ)": -0.68, "CCSD(T)": -0.86}, {"member": "e⁻ + IrI(CO)2 → IrI(CO)⁻ + CO (X = I)", "ωB97M-V": -1.03, "PBE0-D3(BJ)": -0.57, "r²SCAN-D4": -0.42, "B2GP-PLYP-D3(BJ)": -0.71, "CCSD(T)": -0.89}, {"member": "e⁻ + Ir(acac)(CO)2 → Ir(acac)(CO)⁻ + CO (X = acac, acetylacetonato)", "ωB97M-V": 1.25, "PBE0-D3(BJ)": 1.54, "r²SCAN-D4": 1.54, "B2GP-PLYP-D3(BJ)": 1.42}, {"member": "e⁻ + Ir(hfac)(CO)2 → Ir(hfac)(CO)⁻ + CO (X = hfac, hexafluoroacetylacetonato)", "ωB97M-V": 0.4, "PBE0-D3(BJ)": 0.68, "r²SCAN-D4": 0.67, "B2GP-PLYP-D3(BJ)": 0.55}, {"member": "e⁻ + Ir(thd)(CO)2 → Ir(thd)(CO)⁻ + CO (X = thd, 2,2,6,6-tetramethyl-3,5-heptanedionato)", "ωB97M-V": 1.19, "PBE0-D3(BJ)": 1.5, "r²SCAN-D4": 1.49, "B2GP-PLYP-D3(BJ)": 1.39}, {"member": "e⁻ + Ir(Me-amd)(CO)2 → Ir(Me-amd)(CO)⁻ (rearranged) + CO (X = Me-amd, N,N'-dimethylacetamidinato)", "note": "Ir(Me-amd)(CO)⁻ has 1 stretched or broken Ir–N bond (3.08 Å). So this value isn't comparable with an intact ion's.", "ωB97M-V": 1.38, "PBE0-D3(BJ)": 1.76, "r²SCAN-D4": 1.8, "B2GP-PLYP-D3(BJ)": 1.66}, {"member": "e⁻ + Ir(iPr-amd)(CO)2 → Ir(iPr-amd)(CO)⁻ + CO (X = iPr-amd, N,N'-diisopropylacetamidinato)", "ωB97M-V": 1.54, "PBE0-D3(BJ)": 1.83, "r²SCAN-D4": 1.81, "B2GP-PLYP-D3(BJ)": 1.72}], "agreement": {"margin": 0.05, "all methods": {"on_each_member's_sign": {"agree": 14, "disagree": 3}, "on_each_pair's_order": {"agree": 115, "disagree": 2, "too_close_to_tell": 19}}, "PBE0-D3(BJ) against ωB97M-V": {"on_each_member's_sign": {"agree": 14, "disagree": 3}, "on_each_pair's_order": {"agree": 118, "disagree": 0, "too_close_to_tell": 18}, "mean_difference": 0.327, "mean_absolute_difference_as_percent_of_the_mean_size": 33.5, "mean_absolute_difference_in_changes_between_members_as_percent_of_their_mean_size": 8.2}, "r²SCAN-D4 against ωB97M-V": {"on_each_member's_sign": {"agree": 14, "disagree": 3}, "on_each_pair's_order": {"agree": 116, "disagree": 1, "too_close_to_tell": 19}, "mean_difference": 0.371, "mean_absolute_difference_as_percent_of_the_mean_size": 38.0, "mean_absolute_difference_in_changes_between_members_as_percent_of_their_mean_size": 15.9}, "B2GP-PLYP-D3(BJ) against ωB97M-V": {"on_each_member's_sign": {"agree": 15, "disagree": 2}, "on_each_pair's_order": {"agree": 117, "disagree": 1, "too_close_to_tell": 18}, "mean_difference": 0.204, "mean_absolute_difference_as_percent_of_the_mean_size": 20.8, "mean_absolute_difference_in_changes_between_members_as_percent_of_their_mean_size": 8.1}, "CCSD(T) against ωB97M-V": {"on_each_member's_sign": {"agree": 8, "disagree": 0}, "on_each_pair's_order": {"agree": 24, "disagree": 0, "too_close_to_tell": 4}, "mean_difference": 0.0525, "mean_absolute_difference_as_percent_of_the_mean_size": 12.1, "mean_absolute_difference_in_changes_between_members_as_percent_of_their_mean_size": 11.7}}}]}